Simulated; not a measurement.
{"formula": "Mg2RhIr", "space_group": "Cm", "property": "plasma frequency and Fermi velocity", "method": {"name": "r²SCAN", "program": "The DFT code and BoltzTraP2 26.3.1", "known_error": "In our tests on 28 metals, its plasma frequencies missed the measured ones by 13% in the median and were mostly too high, most of all in the magnets Fe and FeSn, at 1.7 and 2.6 times the measured."}, "notes": ["BoltzTraP2 interpolated the bands from 914 irreducible k-points. The sums over the Fermi surface are at 300 K, without spin–orbit coupling. The plasma frequency is Drude's, unscreened. All electrons are taken to have one mean free path λ, which isn't calculated. Correlations that make electrons heavier are left out."], "values": {"plasma_frequency_eV": 4.25, "rms_fermi_velocity_1e5_m_per_s": 6.17, "resistivity_times_mean_free_path_1e-16_ohm_m2": 17.9, "lowest_plasma_frequency_eV": 3.2, "highest_plasma_frequency_eV": 5.13, "resistivity_times_mean_free_path_along_best_axis_1e-16_ohm_m2": 12.7, "resistivity_times_mean_free_path_along_worst_axis_1e-16_ohm_m2": 28.8}, "structure": {"cell": {"a": 9.895, "b": 2.867, "c": 4.637, "beta": 111.65}, "sites": [["Mg", "2a", 0, 0, 0], ["Mg", "2a", 0.2174, 0, 0.6068], ["Rh", "2a", 0.4671, 0, 0.4915], ["Ir", "2a", 0.7503, 0, 0.1181]], "relaxed_in": "r²SCAN", "starting_structure": "a calculated one from the Alexandria database"}, "ground_state": {"method": "r²SCAN", "program": "dft", "energy_above_hull_meV_per_atom": 31, "magnetic_order": "none"}, "notes_on_the_results": {"notes": ["The plasma frequency is 5.13 eV along b, 4.21 at 16° from [10−1] and 3.20 at 26° from [101], with a root mean square of 4.25. On their own k-mesh, these sums have 0.28 states per eV and atom at the Fermi level.", "The resistivity times λ is 12.7 × 10⁻¹⁶ Ω m² along b, 18.5 at 9° from [10−1] and 28.8 at 29° from the normal to the ab plane, with a harmonic mean of 17.9."]}, "run_times": {"this_property": ["r²SCAN single point with band energies, 2 runs (4 atoms, 784 k-points): 19 s (bands at 352 k-points) and 22 s (bands at 320 k-points) on 4 vCPUs (AMD EPYC).", "r²SCAN single point with band energies (4 atoms, 784 k-points, bands at 914 k-points): 11 s on 16 vCPUs (AMD EPYC).", "BoltzTraP2, band interpolation and Boltzmann transport, 2 runs (4 atoms, 4 bands): 7 s (352 irreducible k-points) and 9 s (914 irreducible k-points) on 4 vCPUs (AMD EPYC).", "Together these used 6.7 vCPU-minutes."]}}